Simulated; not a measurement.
{"formula": "Ca3H5Br", "space_group": "Cmcm", "property": "effective masses", "method": {"name": "r²SCAN without spin–orbit coupling or phonons, as the bare bands' conductivity masses, averaged over each edge's carriers at 300 K", "program": "The DFT code and BoltzTraP2 26.3.1", "known_error": "In our tests against HSE06 with spin–orbit coupling, r²SCAN's mean masses were 8% off for the electrons of 12 semiconductors and 13% off for the holes of nine, which were mostly too light."}, "notes": ["A carrier's mass is the harmonic mean over directions.", "The distance to the next band is the least at one k-point, among the states within 0.1 eV of the edge.", "Coordinates of k are in the reciprocal axes of the conventional cell.", "The remaining notes are on the crystal's structure and ground state.", "The gap in r²SCAN is typically 20 to 30% too narrow, by our tests."], "structure": {"cell": {"a": 3.752, "b": 12.339, "c": 10.989}, "sites": [["Ca", "4c", 0, 0.087, 0.25], ["Ca", "8f", 0, 0.3759, 0.0375], ["H", "4a", 0, 0, 0], ["H", "8f", 0, 0.1928, 0.0658], ["H", "8f", 0, 0.4569, 0.6419], ["Br", "4c", 0, 0.8328, 0.25]], "relaxed_in": "r²SCAN", "starting_structure": "a calculated one from the Alexandria database"}, "values": {"electron_mass_mₑ": 0.77, "electron_masses_by_direction_mₑ": {"along b": 0.63, "along c": 0.87, "along a": 0.87}, "electron_density_of_states_mass_mₑ": 1.2, "effective_density_of_conduction_states_at_300_K_per_cm3": 3.3e+19, "conduction_bottom_at": "near k = (0.53, 0, 0)", "distance_to_the_next_conduction_band_eV": 0.48, "hole_mass_mₑ": 0.76, "hole_masses_by_direction_mₑ": {"along c": 0.49, "along a": 0.56, "along b": 9.6}, "hole_density_of_states_mass_mₑ": 1.2, "effective_density_of_valence_states_at_300_K_per_cm3": 3.2e+19, "valence_top_at": "zone-boundary point k = (0, 1, 0)", "distance_to_the_next_valence_band_eV": 0.87}, "ground_state": {"method": "r²SCAN", "program": "dft", "energy_above_hull_meV_per_atom": 21, "magnetic_order": "none"}, "run_times": {"this_property": ["r²SCAN single point with band energies, 5 runs (18 atoms, 48 k-points): from 4 s (bands at 54 k-points) to 10 s (bands at 233 k-points) on 16 vCPUs, summing to 38 s.", "r²SCAN single point with band energies (18 atoms, 48 k-points, bands at 1 k-point): 14 s on 4 vCPUs (Intel Xeon).", "BoltzTraP2, band interpolation and Boltzmann transport (18 atoms, 4 bands, 488 irreducible k-points): 4 s on 4 vCPUs (AMD EPYC).", "Together these used 11 vCPU-minutes."]}}